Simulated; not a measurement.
{"series": "F in place of O at the interface, for amorphous Ta₂O₅ between electrodes, by the electrode", "what_changes": "the electrode", "about": "These values are gathered from the members' own records, and the series may have further members that aren't given here. A pair of members is compared in the methods that have both. The methods disagree on it if two put it in opposite orders, each by more than any stated margin, and it's otherwise too close to tell if one is within that margin. Signs are counted likewise. A percentage is null where the mean size is within the margin. Agreement between methods doesn't show that they're right.", "quantities": [{"quantity": "the formation energy at the electrode's Fermi level, with atoms from their elements, in eV", "methods_and_checks": ["Plane-wave PAW DFT, with waves that fade out about a cutoff of 510 eV and end at 561, a shifted 2×2×1 k-mesh and 0.2 eV of Gaussian smearing, extrapolated to none. The meta-GGA r²SCAN relaxed all the atoms, and so did the screened hybrid HSE06 for a defect that was put over 3.5 Å into the oxide. The other values, with the meta-GGA LAK's and the GGA PBEsol's, are single points on r²SCAN's structures. Each functional's last run had a search for lower electronic states, and a free spin unless a note says otherwise. A hybrid gives the oxide the widest gap of these, and is the least suited to the metal. Against 10 measured barriers for electrons, in stacks with stoichiometric interfaces, HSE06 was 1.34 eV off on average (42% of their size), mostly too low. That failed our check, as it did no better between like cases than predicting no change. Against 8 measured barriers for electrons, in stacks with oxidised interfaces, HSE06 was 0.80 eV off on average (25% of their size), mostly too low. That failed our check, as it did no better between like cases than predicting no change. A defect's shift of the barrier had the measured sign in 9 of 9 cases in HSE06, as a median over sites, though 7 of those medians were under 0.1 eV. No formation energy or size of a shift was checked. The members also differ in their sites' own bonding. Each stack has its own density, of 6 to 11 × 10¹³ defects per cm², and no energy is corrected to a lone defect."], "members": [{"member": "TiN(001) with 5.2 more O per nm², 2.0 Å from the electrode's outer plane at interface 1, where O234 had one Ta and one Ti", "HSE06": -0.52, "LAK": -0.51, "r²SCAN": -0.53, "PBEsol": -0.53}, {"member": "TiN(001), 2.0 Å from the electrode's outer plane at interface 1, where O206 had two Ta and one Ti", "note": "In r²SCAN O257, O131, O239 and O170 have moved in a chain, so in effect one O has left its site, 5.1 Å from the electrode's outer plane at interface 1, in the amorphous Ta₂O₅, for a place 4.2 Å away and 6.6 Å from the electrode's outer plane at interface 1, in the amorphous Ta₂O₅. Ta168 also moved by over 1.7 Å. So the values are of the defect together with that rearrangement. In r²SCAN the bonding also changed over 5 Å from the defect (N115–Ta168, Ta168–O178 and O143–Ta167), which is particular to this model, and the bands' shifts include that dipole. Atoms there moved by up to 1.9 Å, so in another cell the energy could differ by half an eV or more. The barrier's shift is this form's, and not the defect's in general. In r²SCAN another form, in which no atom has left its site, is 0.02 eV higher, and at this cell's density shifts it by −0.10 eV instead of +0.20. In LAK, r²SCAN and PBEsol the oxide's inner atoms hold a little charge at the Fermi level, in the tails of the electrode's states or in states of their own.", "HSE06": 0.73, "LAK": 0.98, "r²SCAN": 0.75, "PBEsol": 0.6}], "agreement": {"margin": 0.05, "all methods": {"on_each_member's_sign": {"agree": 2, "disagree": 0}, "on_each_pair's_order": {"agree": 1, "disagree": 0}}, "LAK against HSE06": {"on_each_member's_sign": {"agree": 2, "disagree": 0}, "on_each_pair's_order": {"agree": 1, "disagree": 0}, "mean_difference": 0.13, "mean_absolute_difference_as_percent_of_the_mean_size": 20.8, "mean_absolute_difference_in_changes_between_members_as_percent_of_their_mean_size": 19.2}, "r²SCAN against HSE06": {"on_each_member's_sign": {"agree": 2, "disagree": 0}, "on_each_pair's_order": {"agree": 1, "disagree": 0}, "mean_difference": 0.005, "mean_absolute_difference_as_percent_of_the_mean_size": 2.4, "mean_absolute_difference_in_changes_between_members_as_percent_of_their_mean_size": 2.4}, "PBEsol against HSE06": {"on_each_member's_sign": {"agree": 2, "disagree": 0}, "on_each_pair's_order": {"agree": 1, "disagree": 0}, "mean_difference": -0.07, "mean_absolute_difference_as_percent_of_the_mean_size": 11.2, "mean_absolute_difference_in_changes_between_members_as_percent_of_their_mean_size": 9.6}}}, {"quantity": "the shift of the electron barrier at the nearer interface, scaled in proportion to 10¹⁴ defects per cm², in eV", "methods_and_checks": ["Plane-wave PAW DFT, with waves that fade out about a cutoff of 510 eV and end at 561, a shifted 2×2×1 k-mesh and 0.2 eV of Gaussian smearing, extrapolated to none. The meta-GGA r²SCAN relaxed all the atoms, and so did the screened hybrid HSE06 for a defect that was put over 3.5 Å into the oxide. The other values, with the meta-GGA LAK's and the GGA PBEsol's, are single points on r²SCAN's structures. Each functional's last run had a search for lower electronic states, and a free spin unless a note says otherwise. A hybrid gives the oxide the widest gap of these, and is the least suited to the metal. Against 10 measured barriers for electrons, in stacks with stoichiometric interfaces, HSE06 was 1.34 eV off on average (42% of their size), mostly too low. That failed our check, as it did no better between like cases than predicting no change. Against 8 measured barriers for electrons, in stacks with oxidised interfaces, HSE06 was 0.80 eV off on average (25% of their size), mostly too low. That failed our check, as it did no better between like cases than predicting no change. A defect's shift of the barrier had the measured sign in 9 of 9 cases in HSE06, as a median over sites, though 7 of those medians were under 0.1 eV. No formation energy or size of a shift was checked. The members also differ in their sites' own bonding. Each stack has its own density, of 6 to 11 × 10¹³ defects per cm², and no energy is corrected to a lone defect."], "members": [{"member": "TiN(001) with 5.2 more O per nm², 2.0 Å from the electrode's outer plane at interface 1, where O234 had one Ta and one Ti", "HSE06": -0.09, "LAK": -0.08, "r²SCAN": -0.08, "PBEsol": -0.06}, {"member": "TiN(001), 2.0 Å from the electrode's outer plane at interface 1, where O206 had two Ta and one Ti", "note": "In r²SCAN O257, O131, O239 and O170 have moved in a chain, so in effect one O has left its site, 5.1 Å from the electrode's outer plane at interface 1, in the amorphous Ta₂O₅, for a place 4.2 Å away and 6.6 Å from the electrode's outer plane at interface 1, in the amorphous Ta₂O₅. Ta168 also moved by over 1.7 Å. So the values are of the defect together with that rearrangement. In r²SCAN the bonding also changed over 5 Å from the defect (N115–Ta168, Ta168–O178 and O143–Ta167), which is particular to this model, and the bands' shifts include that dipole. Atoms there moved by up to 1.9 Å, so in another cell the energy could differ by half an eV or more. The barrier's shift is this form's, and not the defect's in general. In r²SCAN another form, in which no atom has left its site, is 0.02 eV higher, and at this cell's density shifts it by −0.10 eV instead of +0.20. In LAK, r²SCAN and PBEsol the oxide's inner atoms hold a little charge at the Fermi level, in the tails of the electrode's states or in states of their own.", "HSE06": 0.4, "LAK": 0.27, "r²SCAN": 0.23, "PBEsol": 0.15}], "agreement": {"margin": 0.02, "all methods": {"on_each_member's_sign": {"agree": 2, "disagree": 0}, "on_each_pair's_order": {"agree": 1, "disagree": 0}}, "LAK against HSE06": {"on_each_member's_sign": {"agree": 2, "disagree": 0}, "on_each_pair's_order": {"agree": 1, "disagree": 0}, "mean_difference": -0.06, "mean_absolute_difference_as_percent_of_the_mean_size": 28.6, "mean_absolute_difference_in_changes_between_members_as_percent_of_their_mean_size": 28.6}, "r²SCAN against HSE06": {"on_each_member's_sign": {"agree": 2, "disagree": 0}, "on_each_pair's_order": {"agree": 1, "disagree": 0}, "mean_difference": -0.08, "mean_absolute_difference_as_percent_of_the_mean_size": 36.7, "mean_absolute_difference_in_changes_between_members_as_percent_of_their_mean_size": 36.7}, "PBEsol against HSE06": {"on_each_member's_sign": {"agree": 2, "disagree": 0}, "on_each_pair's_order": {"agree": 1, "disagree": 0}, "mean_difference": -0.11, "mean_absolute_difference_as_percent_of_the_mean_size": 57.1, "mean_absolute_difference_in_changes_between_members_as_percent_of_their_mean_size": 57.1}}}]}